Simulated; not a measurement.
{"formula": "BaMg4Ag", "space_group": "Pmma", "property": "plasma frequency and Fermi velocity", "method": {"name": "r²SCAN", "program": "The DFT code and BoltzTraP2 26.3.1", "known_error": "In our tests on 28 metals, its plasma frequencies missed the measured ones by 13% in the median and were mostly too high, most of all in the magnets Fe and FeSn, at 1.7 and 2.6 times the measured."}, "notes": ["BoltzTraP2 interpolated the bands from 5280 irreducible k-points. The sums over the Fermi surface are at 300 K, without spin–orbit coupling. The plasma frequency is Drude's, unscreened. All electrons are taken to have one mean free path λ, which isn't calculated. Correlations that make electrons heavier are left out."], "structure": {"cell": {"a": 8.926, "b": 4.539, "c": 8.227}, "sites": [["Ba", "2e", 0.25, 0, 0.4046], ["Mg", "2a", 0, 0, 0], ["Mg", "2f", 0.25, 0.5, 0.0457], ["Mg", "4j", 0.0649, 0.5, 0.7254], ["Ag", "2e", 0.25, 0, 0.8143]], "relaxed_in": "r²SCAN", "starting_structure": "a calculated one from the Alexandria database"}, "values": {"plasma_frequency_eV": 3.93, "rms_fermi_velocity_1e5_m_per_s": 4.94, "resistivity_times_mean_free_path_1e-16_ohm_m2": 18.1, "lowest_plasma_frequency_eV": 2.42, "highest_plasma_frequency_eV": 4.86, "resistivity_times_mean_free_path_along_best_axis_1e-16_ohm_m2": 12.5, "resistivity_times_mean_free_path_along_worst_axis_1e-16_ohm_m2": 33.5}, "ground_state": {"method": "r²SCAN", "program": "dft", "energy_above_hull_meV_per_atom": 26, "magnetic_order": "none"}, "notes_on_the_results": {"notes": ["The plasma frequency is 4.86 eV along b, 4.11 along a and 2.42 along c, with a root mean square of 3.93. On their own k-mesh, these sums have 0.67 states per eV and atom at the Fermi level.", "The resistivity times λ is 12.5 × 10⁻¹⁶ Ω m² along b, 17.8 along a and 33.5 along c, with a harmonic mean of 18.1."]}, "run_times": {"this_property": ["r²SCAN single point with band energies, 15 runs (12 atoms, 144 k-points): from 13 s (bands at 52 k-points) to 41 s (bands at 960 k-points) on 16 vCPUs (AMD EPYC), summing to 6.7 min.", "BoltzTraP2, band interpolation and Boltzmann transport, 5 runs (12 atoms, 7 bands): from 3 s (52 irreducible k-points) to 27 s (1,920 irreducible k-points) on 4 vCPUs (AMD EPYC), summing to 49 s.", "BoltzTraP2, band interpolation and Boltzmann transport (12 atoms, 7 bands, 5,280 irreducible k-points): 94 s on 32 vCPUs (AMD EPYC).", "Together these used 2.7 vCPU-hours."]}}